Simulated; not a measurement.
{"formula": "TbVO4", "space_group": "I4_1/amd", "property": "relaxed structure and ground state", "method": {"name": "r²SCANh", "program": "our DFT code", "in_general": "The crystal is relaxed with density functional theory in our DFT code, a plane-wave PAW code, using r²SCANh, a hybrid of r²SCAN with a tenth of exact exchange, with spin. DFT starts from a learned potential's guess (PET-MAD or PET-OMat) where that lies near the starting structure, and from the starting structure too where the guess goes far. A few collinear magnetic orders are tried wherever a moment survives, and the relaxation keeps the starting symmetry unless such an order lowers it. All this is at 0 K, for perfectly ordered crystals, without zero-point energy, spin–orbit coupling, a Hubbard U or long-range dispersion forces. Here r²SCAN relaxes each crystal first and searches its magnetic orders. r²SCANh then relaxes it again on a coarser k-mesh, and its energy is corrected to the usual mesh by the change that r²SCAN shows between the two. That leaves an error of about 2 meV per atom in an insulator, and up to 20 in a metal. Where both functionals give a crystal no moments and a gap of over 0.15 eV, and r²SCAN shows that the coarser mesh displaces its structure, that is corrected in the same way.", "caveats": ["Holding 4f in the core can leave false steps in formation energy against La and Lu, which keep it in the valence. We haven't measured them in r²SCANh. A frozen 4f shell overstates the lanthanides' contraction. In our r²SCAN tests against measured cells, insulators' volumes were typically 2% too large with Pr or Nd and 1 to 2% too small with Dy to Tm, against 0.5% too large with Y, La or Lu.", "Tb's filled 4f level can really lie above the anions' bands, and narrow the gap greatly. Tb₂O₃'s measured optical gap is 3.8 eV (quoted by Gillen et al., arXiv:1208.0503), while in our test HSE06 gave 5.1 with that shell frozen.", "Our PAW files hold the 4f electrons of Tb in the core, as those of a trivalent ion, so its 4f moments and levels are left out unless a method treats that shell by name."]}, "notes": ["Tb is calculated as trivalent, with its 4f electrons held in the core, so their moment and levels are left out. Its PAW file is pslibrary's, regenerated by Quantum ESPRESSO 7.5's atomic code with an added f projector that was set by agreement with VASP."], "structure": {"origin_choice": 2, "cell": {"a": 7.14, "c": 6.278}, "sites": [["Tb", "4a", 0, 0.75, 0.125], ["V", "4b", 0, 0.25, 0.375], ["O", "16h", 0, 0.0671, 0.202]], "relaxed_in": "r²SCANh", "starting_structure": "a measured one from the Crystallography Open Database", "before_relaxation": {"space_group": "I4_1/amd", "origin_choice": 2, "cell": {"a": 7.177, "c": 6.329}, "sites": [["Tb", "4a", 0, 0.75, 0.125], ["V", "4b", 0, 0.25, 0.375], ["O", "16h", 0, 0.065, 0.201]]}}, "values": {"volume_Å3_per_atom": 13.34, "density_g_per_cm3": 5.68, "band_gap_eV": 4.26, "least_direct_gap_eV": 4.26, "magnetic_order_without_4f_moments": "none"}, "measured": ["Measured at an unlisted temperature: a = 7.177 Å and c = 6.329 Å (Fuess and Kallel, Journal of Solid State Chemistry 5, 11, 1972; COD 1526059). The relaxed volume is 1.8% smaller. In the measured cell, the relaxed fractional coordinates put every atom within 0.02 Å of its measured place."], "notes_on_the_results": {"notes": ["Relaxed TbVO₄: space group I4_1/amd, 12 atoms in the primitive cell, 13.34 Å³ per atom, 5.68 g/cm³", "Neighbours: Tb has 8 O (4 at 2.31 and 4 at 2.43 Å) [distorted TbO₈ triangular dodecahedron]. V has 4 O at 1.70 Å [VO₄ tetrahedron, angles 100 to 114°]. O has 1 V at 1.70 Å and 2 Tb at 2.31 and 2.43 Å. The shortest Tb–V distance is 3.14 Å, Tb–Tb 3.90 Å and V–V 3.90 Å.", "Formation energy: −3.323 eV per atom, from hcp Tb (space group P6_3/mmc, with weak ferromagnetic 5d moments in r²SCANh), bcc V (space group Im-3m) and O₂ molecules.", "Holding 4f in the core can leave false steps in formation energy against La and Lu, which keep it in the valence. We haven't measured them in r²SCANh. A frozen 4f shell overstates the lanthanides' contraction. In our r²SCAN tests against measured cells, insulators' volumes were typically 2% too large with Pr or Nd and 1 to 2% too small with Dy to Tm, against 0.5% too large with Y, La or Lu. Tb's filled 4f level can really lie above the anions' bands, and narrow the gap greatly. Tb₂O₃'s measured optical gap is 3.8 eV (quoted by Gillen et al., arXiv:1208.0503), while in our test HSE06 gave 5.1 with that shell frozen.", "Magnetism: no moments. Tb's 4f moment is left out, since its 4f electrons are held in the core.", "r²SCAN had relaxed the crystal to 13.43 Å³ per atom.", "Band gap (r²SCANh): 4.26 eV, direct, at Γ. On this structure r²SCAN's gap is 3.40 eV, and direct."]}, "run_times": {"this_calculation": ["Our DFT code, r²SCAN single point, 4 runs (12 atoms): from 4 s (3×3×3 k-mesh) to 10 s (256 k-points) on 4 vCPUs, summing to 27 s.", "Our DFT code, r²SCAN relaxation (12 atoms, 4×4×4 k-mesh, 6 steps): 7 s on 4 vCPUs (AMD EPYC 9R45).", "Our DFT code, r²SCANh relaxation (12 atoms, 3×3×3 k-mesh, 5 steps): 47 s on 16 vCPUs (AMD EPYC).", "Our DFT code, r²SCAN single point with band energies, 3 runs (12 atoms, 4×4×4 k-mesh): from 5 s (bands at 9 k-points) to 7 s (bands at 60 k-points) on 4 vCPUs (AMD EPYC), summing to 17 s.", "Our DFT code, r²SCANh single point with band energies (12 atoms, 32 k-points, bands at 1 k-point): 20 s on 16 vCPUs (Intel Xeon).", "Together these used 21 vCPU-minutes."]}}